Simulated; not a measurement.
{"material": "amorphous SiO₂/largely crystalline HfO₂ with an oxide layer of 75% Ba and 25% V", "family": "dipole layers between amorphous silica and largely crystalline hafnia", "design": {"dopant": "V", "codopant": "Ba", "share": 75}, "added_cations_1e14_per_cm2": {"Ba": 5.44, "V": 1.81}, "method": "Learned potentials made this structure. NEP89 quenched the two films, and PET-MAD relaxed them, and then, with every mass set to 25 u, melted the middle of the stack at 5000 K, held it at 3200 K for 4.5 ps, cooled it to 1400 K in 9 ps and then to 100 K, and relaxed it. r²SCAN at 500 eV (PAW, Γ point, dipole correction) then relaxed it for up to 12 steps, towards 0.12 eV/Å. Atoms tagged 0 stayed where the potentials put them, and those tagged 2 moved as one body. The undoped stacks' and crystalline oxides' values were calculated beforehand in the DFT code, with the same PAW files. A threshold shift is the vacuum step of a blank, which is the same stack with a layer of HfO₂, less this stack's.", "check_against_measurements": "This method missed its check: for six elements, differences between mean shifts were 0.32 V off, where 0.25 was allowed and predicting no change gives 0.44. That supports a large change's direction, and not its size. The other quantities are unchecked. No measured shift was compared for Ba. No measured shift was compared for V.", "limits": "There is no silicon channel, gate metal or fixed charge, and the layer was put at the interface by hand. The potentials have no explicit long-range electrostatics. PET-MAD's energies favour large dipoles more than r²SCAN's do, so it probably exaggerates differences between layers. The slab's free faces can set its gap. The melt's height is fixed by an assumed volume for each oxide, which the added thickness mostly repeats.", "note": "This is one small glass. Its step scatters from glass to glass by 0.6 to 1.2 V, depending on the layer, so only the mean of many is a prediction. A state's shares are as the DFT code divides it among the atoms, and another division would give other shares.", "zero_of_the_shifts": "The blank only adds HfO₂ to HfO₂, which should shift nothing, yet its vacuum step lies 0.26 ± 0.05 V from that of the stack with no layer, for an unknown cause. So the zero of these shifts is unsure by about that much, and those from the blank were mostly more negative than the measured ones.", "threshold_shift_of_all_cells_V": {"mean": -1.229, "standard_error": 0.091, "cells": 128, "mean_from_the_stack_with_no_layer": -0.965}, "r2SCAN": {"vacuum_step_hafnia_less_silica_eV": -0.717, "slab_gap_eV": 2.09, "highest_filled_state_shares": {"Si": 0.03, "O": 0.94, "Hf": 0.0, "Ba": 0.02, "V": 0.0}, "lowest_empty_state_shares": {"Si": 0.01, "O": 0.28, "Hf": 0.01, "Ba": 0.01, "V": 0.69}, "threshold_shift_V": -0.756, "largest_force_left_eV_per_angstrom": 1.373, "dopants": {"Ba": {"effective_coordination_number": 5.57, "oxygen_bond_angstrom": 2.697, "share_of_its_oxygens_on_Si": 0.47, "share_of_its_oxygens_on_Hf": 0.53}, "V": {"effective_coordination_number": 3.77, "oxygen_bond_angstrom": 1.731, "share_of_its_oxygens_on_Si": 0.22, "share_of_its_oxygens_on_Hf": 0.44}}, "Si_O_Si_bridges": 42, "oxygens_on_one_Si": 12, "O_O_bonds": 0}, "structure_from_the_learned_potentials": {"cell_angstrom": [10.5, 10.5, 30.0], "elements": "Si Si O O O O O Si O O Si O O O Si O O O Si O O Si Si O O O O Si O O O O Si O Si O Si O Si O O O O O Si O Si Si Si O O Si Si O O O O O O Si O O O O O Si O Si Si O Si O O O O Hf O Hf Hf Hf O O O O O O Hf Hf Hf O O O Hf Hf Hf O O O O O Hf O O O O Hf Hf O O Hf O Hf O O O Hf Hf O O O Hf Hf O O Hf O Hf Hf O Hf O Hf O O O O O O O O O O O O Ba O O V Ba O O Ba Ba O O O O V O Ba O Ba O", "tags": "0001110101000000110010010001101100011110110111111000000001011011000101102221221221121121121221121121222211112222121212121211112221221111111122221111111111111111111", "positions_angstrom": [[7.484, 8.54, 6.298], [7.099, 0.85, 6.287], [1.597, 6.34, 5.956], [5.365, 10.482, 12.028], [5.538, 4.438, 12.224], [8.701, 9.449, 11.904], [4.735, 9.194, 8.965], [1.696, 7.835, 11.217], [6.748, 2.186, 5.421], [0.261, 0.527, 11.092], [2.865, 2.581, 6.423], [6.34, 3.605, 7.531], [8.898, 7.745, 6.345], [1.711, 3.65, 5.987], [1.023, 4.974, 6.598], [5.766, 0.5, 7.187], [4.472, 6.599, 11.181], [8.075, 4.438, 11.928], [5.43, 6.338, 6.062], [4.28, 2.982, 5.783], [6.664, 2.309, 11.165], [6.027, 9.98, 8.437], [9.657, 0.68, 8.117], [9.77, 7.389, 14.071], [5.428, 6.012, 7.677], [2.886, 7.628, 7.913], [1.308, 4.886, 8.2], [4.092, 5.111, 11.567], [1.665, 6.403, 10.384], [9.919, 5.189, 6.406], [6.616, 0.184, 9.749], [10.413, 5.222, 12.731], [6.574, 5.019, 8.314], [10.076, 2.051, 8.911], [5.82, 3.424, 5.99], [1.888, 2.412, 10.34], [5.697, 1.009, 10.879], [3.11, 4.834, 12.765], [10.101, 5.814, 14.24], [6.456, 7.503, 5.632], [4.382, 1.574, 10.081], [10.164, 2.946, 11.487], [7.07, 8.876, 7.846], [0.178, 8.348, 10.825], [6.697, 3.906, 11.261], [6.602, 4.751, 9.876], [9.633, 4.478, 11.539], [4.85, 2.518, 17.571], [9.857, 9.708, 10.775], [3.097, 2.569, 8.023], [2.08, 8.963, 5.827], [1.762, 10.338, 6.657], [2.645, 7.499, 6.308], [8.332, 1.097, 7.307], [2.472, 10.2, 8.101], [7.482, 9.965, 5.487], [10.321, 6.966, 8.357], [2.658, 8.832, 10.334], [4.007, 6.961, 5.619], [0.614, 5.882, 9.297], [1.217, 9.852, 16.915], [2.395, 1.121, 5.903], [9.358, 10.024, 9.24], [3.823, 4.14, 10.206], [0.201, 0.15, 6.987], [9.241, 6.435, 7.235], [7.943, 5.784, 7.927], [0.345, 1.976, 10.37], [3.154, 8.936, 8.835], [9.916, 5.107, 10.096], [3.328, 2.719, 9.625], [5.884, 4.93, 5.334], [5.599, 4.163, 22.649], [5.601, 7.664, 22.643], [8.127, 0.67, 22.843], [5.749, 7.537, 20.392], [8.124, 7.668, 22.84], [4.343, 0.663, 24.227], [1.823, 1.1, 16.277], [9.592, 4.166, 24.238], [2.873, 7.66, 22.834], [0.742, 5.347, 15.271], [6.879, 5.852, 21.045], [0.352, 0.676, 22.645], [9.008, 0.96, 19.416], [9.373, 5.677, 17.656], [4.344, 4.161, 24.232], [7.866, 2.487, 18.92], [0.407, 4.332, 20.53], [5.632, 2.415, 24.606], [3.397, 1.664, 17.449], [0.348, 4.164, 22.656], [9.593, 7.667, 24.227], [8.177, 5.715, 19.257], [2.697, 2.246, 19.528], [3.193, 2.409, 24.661], [6.344, 9.494, 20.905], [1.352, 0.721, 18.993], [0.384, 9.418, 24.589], [6.793, 2.377, 20.916], [1.761, 9.414, 23.122], [0.35, 7.662, 22.645], [2.877, 0.666, 22.836], [3.194, 9.411, 24.647], [4.165, 2.516, 20.923], [2.596, 9.522, 18.474], [5.452, 0.806, 20.549], [9.741, 6.164, 20.421], [8.443, 5.922, 24.66], [9.596, 0.667, 24.23], [5.603, 0.674, 22.647], [1.757, 2.414, 23.135], [4.458, 5.942, 20.192], [5.632, 9.414, 24.594], [5.925, 1.601, 18.482], [7.009, 5.916, 23.132], [9.824, 4.152, 16.474], [8.124, 4.167, 22.852], [7.104, 7.382, 18.92], [3.194, 5.916, 24.658], [0.624, 7.663, 20.535], [7.011, 9.418, 23.13], [3.739, 0.293, 19.693], [3.758, 9.34, 16.713], [0.075, 0.362, 20.507], [1.262, 2.39, 21.026], [4.341, 7.661, 24.222], [1.756, 5.911, 23.134], [8.445, 9.417, 24.658], [5.377, 4.217, 20.477], [0.383, 5.918, 24.606], [7.008, 2.417, 23.137], [4.225, 3.586, 18.692], [2.499, 0.918, 14.524], [1.61, 9.443, 21.036], [7.116, 7.923, 13.586], [6.728, 4.299, 18.943], [0.651, 2.656, 16.048], [9.773, 9.071, 20.05], [8.829, 4.933, 14.847], [8.445, 2.416, 24.666], [5.632, 5.915, 24.599], [0.384, 2.413, 24.609], [2.873, 4.162, 22.849], [9.008, 9.261, 17.526], [5.284, 3.186, 16.225], [6.502, 9.232, 16.8], [5.152, 8.396, 17.196], [6.154, 5.044, 14.842], [2.033, 7.949, 12.733], [4.484, 8.308, 18.891], [6.338, 8.064, 11.046], [1.698, 3.128, 13.484], [1.5, 3.853, 18.923], [5.017, 6.913, 16.377], [8.698, 9.763, 14.778], [9.137, 3.775, 19.811], [8.608, 8.665, 13.599], [8.46, 2.876, 17.088], [3.751, 9.341, 13.811], [1.66, 5.879, 21.036], [2.958, 5.774, 17.908], [1.66, 7.815, 18.817]]}, "structure_after_r2SCAN": {"cell_angstrom": [10.5, 10.5, 30.0], "elements": "Si Si O O O O O Si O O Si O O O Si O O O Si O O Si Si O O O O Si O O O O Si O Si O Si O Si O O O O O Si O Si Si Si O O Si Si O O O O O O Si O O O O O Si O Si Si O Si O O O O Hf O Hf Hf Hf O O O O O O Hf Hf Hf O O O Hf Hf Hf O O O O O Hf O O O O Hf Hf O O Hf O Hf O O O Hf Hf O O O Hf Hf O O Hf O Hf Hf O Hf O Hf O O O O O O O O O O O O Ba O O V Ba O O Ba Ba O O O O V O Ba O Ba O", "tags": "0001110101000000110010010001101100011110110111111000000001011011000101102221221221121121121221121121222211112222121212121211112221221111111122221111111111111111111", "positions_angstrom": [[7.484, 8.54, 6.298], [7.099, 0.85, 6.287], [1.597, 6.34, 5.956], [5.215, 10.596, 12.076], [5.525, 4.399, 12.243], [8.499, 9.292, 11.684], [4.735, 9.194, 8.965], [1.74, 7.85, 11.249], [6.748, 2.186, 5.421], [-0.085, 0.588, 11.174], [2.865, 2.581, 6.423], [6.34, 3.605, 7.531], [8.898, 7.745, 6.345], [1.711, 3.65, 5.987], [1.023, 4.974, 6.598], [5.766, 0.5, 7.187], [4.292, 6.444, 11.185], [8.094, 4.293, 11.855], [5.43, 6.338, 6.062], [4.28, 2.982, 5.783], [6.63, 2.279, 11.146], [6.027, 9.98, 8.437], [9.657, 0.68, 8.117], [9.403, 7.51, 14.058], [5.428, 6.012, 7.677], [2.886, 7.628, 7.913], [1.308, 4.886, 8.2], [4.037, 4.946, 11.591], [1.653, 6.44, 10.39], [9.919, 5.189, 6.406], [6.615, 0.119, 9.794], [10.163, 5.307, 12.887], [6.574, 5.019, 8.314], [10.076, 2.051, 8.911], [5.82, 3.424, 5.99], [1.913, 2.025, 10.291], [5.675, 0.996, 10.865], [3.095, 4.617, 12.813], [9.447, 5.897, 14.265], [6.456, 7.503, 5.632], [4.437, 1.486, 9.933], [10.406, 3.107, 11.49], [7.07, 8.876, 7.846], [0.231, 8.424, 10.931], [6.676, 3.873, 11.256], [6.545, 4.705, 9.868], [9.643, 4.532, 11.581], [2.918, 2.437, 17.071], [9.769, 9.673, 10.71], [3.097, 2.569, 8.023], [2.08, 8.963, 5.827], [1.762, 10.338, 6.657], [2.645, 7.499, 6.308], [8.332, 1.097, 7.307], [2.472, 10.2, 8.101], [7.482, 9.965, 5.487], [10.321, 6.966, 8.357], [2.71, 8.839, 10.358], [4.007, 6.961, 5.619], [0.616, 5.894, 9.301], [-0.271, 9.546, 16.53], [2.395, 1.121, 5.903], [9.394, 9.943, 9.15], [3.69, 3.96, 10.301], [0.201, 0.15, 6.987], [9.241, 6.435, 7.235], [7.943, 5.784, 7.927], [0.317, 1.963, 10.406], [3.154, 8.936, 8.835], [9.903, 5.209, 10.155], [3.287, 2.568, 9.62], [5.884, 4.93, 5.334], [3.681, 4.21, 22.162], [3.683, 7.711, 22.155], [6.208, 0.717, 22.356], [3.786, 7.546, 20.04], [6.206, 7.715, 22.353], [2.424, 0.71, 23.739], [-0.049, 0.811, 15.583], [7.674, 4.213, 23.751], [0.954, 7.707, 22.346], [-0.151, 5.453, 15.517], [4.989, 5.906, 20.559], [-1.566, 0.723, 22.157], [7.09, 1.126, 19.048], [7.412, 5.919, 17.178], [2.426, 4.208, 23.744], [6.011, 2.585, 18.345], [-1.56, 4.395, 20.045], [3.714, 2.462, 24.119], [1.451, 1.624, 16.877], [-1.57, 4.21, 22.168], [7.674, 7.714, 23.74], [6.243, 5.79, 18.766], [0.775, 2.218, 18.977], [1.275, 2.456, 24.173], [4.47, 9.534, 20.458], [-0.535, 0.696, 18.464], [-1.534, 9.465, 24.102], [4.876, 2.45, 20.421], [-0.157, 9.461, 22.634], [-1.568, 7.709, 22.157], [0.958, 0.713, 22.348], [1.276, 9.458, 24.16], [2.238, 2.565, 20.393], [0.906, 9.448, 18.089], [3.602, 0.846, 20.071], [7.802, 6.237, 19.95], [6.525, 5.968, 24.172], [7.678, 0.714, 23.742], [3.685, 0.72, 22.16], [-0.161, 2.46, 22.647], [2.53, 5.904, 19.864], [3.714, 9.461, 24.106], [4.062, 1.624, 17.999], [5.09, 5.963, 22.644], [8.663, 4.17, 16.441], [6.206, 4.214, 22.365], [4.993, 7.442, 18.355], [1.276, 5.963, 24.17], [-1.276, 7.7, 20.047], [5.093, 9.465, 22.643], [1.857, 0.406, 19.236], [2.336, 9.206, 16.488], [-1.819, 0.384, 19.94], [-0.626, 2.488, 20.467], [2.423, 7.708, 23.734], [-0.162, 5.958, 22.647], [6.527, 9.464, 24.171], [3.476, 4.201, 19.996], [-1.535, 5.965, 24.118], [5.09, 2.464, 22.649], [2.283, 3.554, 18.145], [1.194, 0.889, 14.132], [-0.281, 9.458, 20.562], [6.962, 8.466, 13.827], [4.787, 4.369, 18.364], [-0.961, 2.616, 15.577], [7.944, 9.11, 19.34], [8.08, 5.166, 14.637], [6.527, 2.463, 24.178], [3.714, 5.962, 24.111], [-1.534, 2.46, 24.121], [0.955, 4.209, 22.362], [7.589, 8.638, 16.727], [3.436, 3.043, 15.71], [5.003, 9.136, 16.166], [3.786, 8.262, 16.966], [5.253, 4.814, 14.931], [2.144, 7.961, 12.754], [2.594, 8.279, 18.624], [5.87, 8.175, 11.308], [1.395, 3.456, 14.002], [-0.713, 3.893, 18.2], [3.591, 6.809, 16.178], [8.835, 10.268, 14.425], [7.127, 3.915, 19.38], [8.502, 8.946, 13.476], [6.913, 3.198, 16.668], [3.136, 9.89, 13.881], [-0.275, 5.873, 20.539], [1.341, 5.95, 17.466], [-0.151, 7.757, 18.421]]}, "run_times": ["melt and quench of 2 cells with the learned potential PET-MAD, 64 runs (163 atoms): 2,195 to 5,053 s each on 4 vCPUs (AMD EPYC, Intel Xeon).", "r²SCAN relaxation, 128 runs (163 atoms): 127 to 901 s each on 16 vCPUs (AMD EPYC, Intel Xeon).", "HSE06 single point, 4 runs (163 atoms): 440 to 866 s each on 16 vCPUs (AMD EPYC, Intel Xeon)."]}